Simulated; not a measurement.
{"formula": "KLi2(OH)3", "space_group": "P2_1/m", "property": "phonon spectrum", "method": {"name": "harmonic phonons by finite displacements in r²SCAN+rVV10", "program": "The DFT code for the forces and phonopy 4.13 for the interpolation, with our own scripts for the force constants and sums", "known_error": "In our tests of r²SCAN on insulators without moments, the highest optical frequency at Γ, without any longitudinal shift, was typically 1.3% from the measured one (91 crystals) and the entropy at 298 K 1.2% (62), with nine in ten within about 6 and 4%, but one soft polar mode was 30% too low."}, "notes": ["The force constants are from frozen waves at 8 distinct wavevectors, on a superlattice that is at least 10 Å across.", "The LO–TO splitting is from Born charges and ε∞ found by perturbation theory with r²SCAN.", "The optical frequencies at Γ are without the shift of the longitudinal modes.", "The sums over the modes are given whether or not the crystal survives to each temperature, and leave out anharmonicity and thermal expansion.", "An instability between the calculated wavevectors could be missed, as could a weak one to a uniform strain.", "The Debye temperature is that of a Debye spectrum with the same mean frequency, and can lie far from the usual one, which rests on the sound waves.", "The dispersion's lines are in the reciprocal axes of the conventional cell, and run from Γ up to the wave that doubles the primitive cell. A point with * is interpolated, which is least sure for the lowest branches, and can make a real mode imaginary. At ζ = 0 the longitudinal modes have their shift for that direction.", "Wavevectors q are in the reciprocal axes of the conventional cell.", "The remaining notes are on the crystal's structure and ground state.", "The gap in r²SCAN+rVV10 is typically 20 to 30% too narrow, by our tests."], "caution": "The crystal's structure or ground state is in some doubt; see the notes after the results.", "values": {"has_imaginary_modes": false, "highest_frequency_cm-1": 3746, "optical_frequencies_at_gamma_cm-1": [101, 102, 108, 121, 134, 140, 143, 150, 194, 214, 231, 240, 243, 257, 260, 269, 310, 332, 348, 359, 366, 370, 378, 421, 449, 479, 482, 504, 512, 541, 567, 580, 614, 656, 690, 692, 726, 811, 845, 850, 856, 917, 918, 1090, 1101, 3504, 3504, 3547, 3554, 3736, 3737], "highest_longitudinal_frequency_at_gamma_cm-1": 3746, "frequencies_at_zone_boundary_cm-1": {"q = (0, 0, 1/2)": [53, 84, 87, 93, 100, 115, 125, 148, 154, 162, 162, 179, 192, 229, 254, 255, 260, 269, 279, 312, 319, 331, 350, 360, 379, 385, 422, 459, 482, 504, 506, 528, 566, 569, 580, 635, 637, 686, 711, 736, 832, 833, 862, 871, 905, 935, 1076, 1089, 3506, 3510, 3546, 3557, 3737, 3744], "q = (1/2, 0, 1/2)": [76, 77, 97, 98, 111, 122, 123, 124, 127, 145, 186, 211, 228, 237, 245, 256, 258, 271, 291, 306, 332, 333, 334, 360, 362, 377, 424, 449, 481, 484, 507, 509, 569, 585, 599, 626, 657, 682, 703, 748, 828, 833, 848, 863, 917, 930, 1082, 1087, 3504, 3513, 3551, 3559, 3735, 3743], "q = (1/2, 0, 0)": [76, 80, 82, 87, 109, 112, 125, 133, 160, 164, 167, 181, 189, 234, 252, 262, 264, 283, 291, 312, 318, 330, 344, 349, 373, 377, 426, 450, 482, 494, 506, 510, 569, 576, 599, 623, 638, 690, 747, 752, 808, 842, 844, 857, 918, 919, 1087, 1108, 3505, 3506, 3548, 3581, 3736, 3737], "q = (0, 1/2, 0)": [76, 76, 97, 97, 130, 130, 140, 140, 149, 149, 171, 171, 211, 211, 236, 236, 237, 237, 279, 279, 355, 355, 375, 375, 399, 399, 442, 442, 472, 472, 537, 537, 561, 561, 612, 612, 641, 641, 724, 724, 830, 830, 851, 851, 950, 950, 1093, 1093, 3503, 3503, 3550, 3550, 3736, 3736], "q = (1/2, 1/2, 0)": [84, 84, 105, 105, 129, 129, 143, 143, 154, 154, 165, 165, 214, 214, 230, 230, 265, 265, 281, 281, 352, 352, 356, 356, 398, 398, 442, 442, 478, 478, 548, 548, 558, 558, 594, 594, 643, 643, 737, 737, 826, 826, 850, 850, 943, 943, 1091, 1091, 3505, 3505, 3555, 3555, 3736, 3736], "q = (1/2, 1/2, 1/2)": [86, 86, 105, 105, 125, 125, 139, 139, 160, 160, 211, 211, 217, 217, 220, 220, 244, 244, 294, 294, 344, 344, 355, 355, 410, 410, 430, 430, 472, 472, 547, 547, 569, 569, 585, 585, 641, 641, 734, 734, 837, 837, 850, 850, 941, 941, 1080, 1080, 3508, 3508, 3551, 3551, 3737, 3737], "q = (0, 1/2, 1/2)": [91, 91, 105, 105, 120, 120, 140, 140, 161, 161, 187, 187, 196, 196, 226, 226, 252, 252, 284, 284, 348, 348, 368, 368, 413, 413, 445, 445, 468, 468, 540, 540, 567, 567, 598, 598, 629, 629, 726, 726, 838, 838, 854, 854, 946, 946, 1079, 1079, 3506, 3506, 3548, 3548, 3738, 3738]}, "dispersion_cm-1": {"(ζ, 0, 0)": {"ζ = 0": [0, 0, 0, 101, 102, 108, 121, 134, 140, 150, 173, 206, 214, 240, 243, 257, 260, 260, 269, 310, 332, 348, 359, 366, 378, 378, 421, 449, 479, 498, 504, 512, 567, 581, 587, 614, 657, 692, 726, 752, 811, 847, 850, 856, 917, 918, 1090, 1104, 3504, 3505, 3547, 3583, 3736, 3737], "ζ = 1/4*": [44, 47, 88, 97, 100, 117, 120, 121, 137, 159, 168, 202, 209, 239, 243, 258, 260, 267, 280, 311, 331, 345, 349, 354, 377, 378, 423, 449, 481, 496, 505, 511, 568, 576, 594, 617, 649, 691, 736, 753, 810, 845, 847, 857, 918, 919, 1088, 1106, 3504, 3506, 3547, 3582, 3736, 3737], "ζ = 1/2": [76, 80, 82, 87, 109, 112, 125, 133, 160, 164, 167, 181, 189, 234, 252, 262, 264, 283, 291, 312, 318, 330, 344, 349, 373, 377, 426, 450, 482, 494, 506, 510, 569, 576, 599, 623, 638, 690, 747, 752, 808, 842, 844, 857, 918, 919, 1087, 1108, 3505, 3506, 3548, 3581, 3736, 3737]}, "(0, ζ, 0)": {"ζ = 0": [0, 0, 0, 101, 102, 108, 121, 140, 143, 150, 172, 194, 214, 231, 240, 248, 257, 260, 271, 310, 332, 348, 359, 366, 370, 390, 424, 449, 479, 482, 512, 541, 562, 581, 614, 616, 656, 690, 692, 726, 811, 845, 850, 856, 918, 965, 1090, 1101, 3504, 3504, 3547, 3554, 3736, 3737], "ζ = 1/4*": [43, 52, 90, 100, 110, 117, 126, 138, 140, 162, 183, 195, 197, 200, 230, 240, 249, 267, 279, 297, 334, 356, 367, 372, 376, 405, 432, 443, 467, 491, 517, 538, 565, 573, 604, 624, 642, 663, 714, 726, 818, 841, 850, 854, 930, 962, 1091, 1098, 3503, 3504, 3547, 3553, 3736, 3737], "ζ = 1/2": [76, 76, 97, 97, 130, 130, 140, 140, 149, 149, 171, 171, 211, 211, 236, 236, 237, 237, 279, 279, 355, 355, 375, 375, 399, 399, 442, 442, 472, 472, 537, 537, 561, 561, 612, 612, 641, 641, 724, 724, 830, 830, 851, 851, 950, 950, 1093, 1093, 3503, 3503, 3550, 3550, 3736, 3736]}, "(0, 0, ζ)": {"ζ = 0": [0, 0, 0, 101, 102, 108, 134, 136, 140, 150, 165, 210, 214, 231, 240, 243, 257, 260, 269, 310, 332, 348, 359, 366, 372, 378, 421, 449, 479, 504, 512, 530, 567, 581, 582, 614, 658, 692, 711, 726, 811, 850, 856, 875, 917, 918, 1090, 1101, 3504, 3511, 3547, 3560, 3736, 3745], "ζ = 1/4*": [35, 48, 73, 98, 106, 109, 129, 139, 147, 156, 162, 181, 215, 236, 248, 253, 257, 260, 269, 310, 333, 343, 352, 356, 379, 381, 421, 454, 481, 503, 510, 529, 568, 573, 581, 621, 652, 689, 710, 732, 817, 849, 855, 874, 908, 930, 1083, 1095, 3505, 3511, 3547, 3558, 3736, 3744], "ζ = 1/2": [53, 84, 87, 93, 100, 115, 125, 148, 154, 162, 162, 179, 192, 229, 254, 255, 260, 269, 279, 312, 319, 331, 350, 360, 379, 385, 422, 459, 482, 504, 506, 528, 566, 569, 580, 635, 637, 686, 711, 736, 832, 833, 862, 871, 905, 935, 1076, 1089, 3506, 3510, 3546, 3557, 3737, 3744]}}, "density_of_states": {"bin_width_cm-1": 200, "percent_of_modes": [23, 24, 18, 9, 11, 4, 0, 0, 0, 0, 0, 0, 0, 0, 0, 0, 0, 7, 4]}, "mean_frequency_cm-1": 791, "mean_frequency_by_element_cm-1": {"K": 118, "Li": 468, "O": 342, "H": 1680}, "debye_temperature_of_the_mean_frequency_K": 1517, "widest_gap_cm-1": 2395, "branch_groups": [{"branches": 40, "range_cm-1": [0, 758], "kinetic_energy_percent": {"O": 44, "Li": 30, "K": 15, "H": 12}}, {"branches": 4, "range_cm-1": [808, 877], "kinetic_energy_percent": {"H": 96}}, {"branches": 2, "range_cm-1": [905, 965], "kinetic_energy_percent": {"H": 94}}, {"branches": 2, "range_cm-1": [1076, 1108], "kinetic_energy_percent": {"H": 98}}, {"branches": 2, "range_cm-1": [3503, 3516], "kinetic_energy_percent": {"H": 94}}, {"branches": 2, "range_cm-1": [3546, 3584], "kinetic_energy_percent": {"H": 94}}, {"branches": 2, "range_cm-1": [3735, 3746], "kinetic_energy_percent": {"H": 94}}], "zero_point_energy_meV_per_atom": 147.1, "vibrational_free_energy_meV_per_atom": {"50 K": 147, "100 K": 146, "200 K": 139, "298 K": 126, "600 K": 56, "1000 K": -82}, "vibrational_entropy_J_per_K_mol_atoms": {"50 K": 1.0, "100 K": 3.9, "200 K": 10.0, "298 K": 15.4, "600 K": 27.8, "1000 K": 38.4}, "isochoric_heat_capacity_J_per_K_mol_atoms": {"50 K": 2.4, "100 K": 6.2, "200 K": 11.8, "298 K": 15.3, "600 K": 19.7, "1000 K": 21.6}, "isochoric_specific_heat_at_298_K_J_per_g_K": 1.32, "mean_on_site_force_constant_N_per_m": {"K": 42, "Li": 98, "O": 335, "H": 269}, "rms_displacement_along_one_axis_at_298_K_Å": {"K": 0.137, "Li": 0.116, "O": 0.12, "H": 0.162}, "rms_displacement_along_one_axis_at_0_K_Å": {"K": 0.064, "Li": 0.08, "O": 0.07, "H": 0.135}, "rms_displacement_by_axis_at_298_K_Å": {"K": {"a": 0.131, "b": 0.13, "c": 0.151}, "Li": {"a": 0.115, "b": 0.112, "c": 0.123}, "O": {"a": 0.12, "b": 0.12, "c": 0.121}, "H": {"a": 0.152, "b": 0.181, "c": 0.149}}}, "structure": {"cell": {"a": 5.663, "b": 5.034, "c": 5.946, "beta": 102.48}, "sites": [["K", "2e", 0.1579, 0.25, 0.2734], ["Li", "4f", 0.3487, 0.0043, 0.8156], ["O", "2e", 0.0881, 0.25, 0.7967], ["O", "2e", 0.6182, 0.25, 0.9207], ["O", "2e", 0.6763, 0.25, 0.4203], ["H", "2e", 0.6135, 0.25, 0.5586], ["H", "2e", 0.7806, 0.25, 0.8906], ["H", "2e", 0.9687, 0.25, 0.6518]], "relaxed_in": "r²SCAN+rVV10", "starting_structure": "a calculated one from the Materials Project"}, "ground_state": {"method": "r²SCAN+rVV10", "program": "dft", "energy_above_hull_meV_per_atom": 0, "magnetic_order": "none"}, "notes_on_the_results": {"notes": ["The zone's boundary is listed only where a wave doubles the cell. The softest mode there has 47% of its kinetic energy on O, 38% on K and 13% on Li, and moves the atoms mostly along b.", "The remaining notes are on the crystal's structure and ground state.", "Learned potentials relaxed some other structures of this formula and put them higher, and DFT didn't calculate them, so one may still be lower."]}, "run_times": {"this_property": ["r²SCAN+rVV10 single point, 35 runs (18 atoms, 64 k-points): 11 to 18 s each on 4 vCPUs (AMD EPYC), summing to 8.3 min.", "r²SCAN+rVV10 single point, 107 runs (36 atoms, 32 k-points): 8 to 14 s each on 16 vCPUs (AMD EPYC), summing to 18 min.", "r²SCAN DFPT permittivity and Born charges with their ground state (18 atoms, 60 k-points, further k-points of its own for the field's response): 10 s on 16 vCPUs (AMD EPYC).", "phonopy, phonon spectrum and thermal properties from given force constants (18 atoms): 15 s on 4 vCPUs (Intel Xeon).", "phonopy, phonon density of states from given force constants (18 atoms): 6 s on 4 vCPUs (Intel Xeon).", "phonopy, phonon dispersion from given force constants (18 atoms): 3 s on 4 vCPUs (Intel Xeon).", "Together these used 5.5 vCPU-hours."]}}